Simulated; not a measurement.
{"material": "amorphous Hf₅₄Si₃₀Lu₁₆ oxide", "family": "amorphous high-κ oxides", "design": {"base": "Hf", "second": "Si", "second_percent": 30, "third": "Lu", "third_percent": 16, "fourth": null, "fourth_percent": 0, "nitrogen": 0}, "nominal_atomic_percent": {"Hf": 18.49, "Lu": 5.48, "O": 65.75, "Si": 10.27}, "method": "The learned potential PET-MAD-S 1.6 cooled 6 melts of about 100 atoms (starting temperature 4300 to 4500 K) at 95 to 99 K/ps, with its pressure corrected to DFT's, to 45% of their starting temperature, and then to 300 K in a few ps. r²SCAN+rVV10 then relaxed each glass's atoms and volume at 0 K. Springs kept the hot anions from pairing. So fast a quench leaves more disorder than a real glass has, and the composition may really crystallise or unmix. VASP then calculated the cells in r²SCAN+rVV10 at one k-point, without spin. A cell counts as relaxed if no force is over 0.15 eV/Å. A learned potential proposes how the ions follow a strain or a field, and directions in which it slides are pinned. That can leave one cell's modulus a fifth too high. The moduli are Voigt's averages, an upper bound. Neighbours are counted within 1.32 times the cation's usual distance to its three nearest anions, and their means are over the cations. The mean bond length averages each kind of bond's median. The formation energy is from the elements' crystals and molecules, whose runs had their own cutoff and k-meshes, with no correction. The electrons' responses are plain r²SCAN's. The spectrum is of independent electrons on a finer mesh, with the empty bands raised by HSE06's shift. Tauc's line is fitted where α is 30,000 to 200,000 per cm, and no gap is given where it ends well below the cells' lowest transitions. The index is at 633 nm, from ε∞ in a finite field, with that spectrum's dispersion.", "check_against_measurements": {"summary": "Against measurements on dense films and bulk glasses of oxides and oxynitrides, this method's mean error, and its root-mean-square error in a change, were: density 1% low and 5% (45 cases); Young's modulus 18% low and 21% (29 cases); index 1% high and 3% (34 cases); dielectric constant κ 3% low and 37% (76 cases); Tauc gap 13% low and 23% (31 cases, and 1 with no value). Over amorphous materials of all sorts, they were 1% high and 2% for 50 bond lengths, and 1% high and 13% for 53 coordination numbers. No formation energy or thermal conductivity was compared.", "properties": {"density": {"bar": "met", "least_change_taken_as_resolved": "12%"}, "Young's modulus": {"bar": "missed, with an error in a change of 21% (23% among films), against a bar of 11% and 64% for predicting no change", "least_change_taken_as_resolved": "26%"}, "refractive index": {"bar": "missed, with an error in a change of 4.1% among films, against a bar of 3.5% and 19% for predicting no change", "least_change_taken_as_resolved": "7%"}, "dielectric constant κ": {"bar": "missed, with an error in a change of 37% (45% among films), against a bar of 15% and 90% for predicting no change", "least_change_taken_as_resolved": "57%"}, "Tauc gap": {"bar": "missed, with an error in a change of 23%, against a bar of 9% and 39% for predicting no change", "least_change_taken_as_resolved": "26%"}, "mean bond length": {"bar": "missed, with an error in a change of 2.7% among films, against a bar of 2% and 22% for predicting no change", "least_change_taken_as_resolved": "4%"}, "mean coordination number": {"bar": "missed, with an error in a change of 13% (15% among films), against a bar of 10% and 69% for predicting no change", "least_change_taken_as_resolved": "17%"}}}, "density_g_per_cm3": {"mean": 7.309, "standard_error": 0.131, "cells": 6}, "youngs_modulus_gpa": {"mean": 116.336, "standard_error": 5.141, "cells": 6}, "refractive_index": {"mean": 1.91, "standard_error": 0.02, "cells": 4}, "static_dielectric_constant": {"mean": 13.248, "standard_error": 1.065, "cells": 4}, "tauc_gap_ev": {"mean": 5.73, "standard_error": 0.03, "cells": 4}, "mean_coordination": {"mean": 5.631, "standard_error": 0.082, "cells": 6}, "mean_bond_length_angstrom": {"mean": 2.035, "standard_error": 0.008, "cells": 6}, "formation_energy_ev_per_atom": {"mean": -3.491, "standard_error": 0.01, "cells": 6}, "reuss_lower_bound_on_youngs_modulus_gpa": 99.373, "neighbours": {"Hf": {"O": {"number": 6.207, "median_distance_angstrom": 2.101}}, "Lu": {"O": {"number": 6.588, "median_distance_angstrom": 2.277}}, "O": {"Hf": {"number": 1.744, "median_distance_angstrom": 2.101}, "Lu": {"number": 0.567, "median_distance_angstrom": 2.277}, "Si": {"number": 0.625, "median_distance_angstrom": 1.634}}, "Si": {"O": {"number": 4.049, "median_distance_angstrom": 1.634}}}, "spectrum": {"note": "Near and below the gap it includes the defect states that so fast a quench leaves.", "photon_energy_ev": [4.7, 5.2, 5.7, 6.2, 6.7, 7.2, 7.7, 8.2, 8.7], "epsilon_2": [0.0, 0.0, 0.022, 0.242, 0.92, 1.87, 2.964, 3.654, 3.93]}, "notes_on_the_results": {"remarks": ["HSE06's highest filled and lowest empty levels at Γ, which may be a defect's, lie 5.34, 5.83, 5.42, 5.59 eV apart in the cells. It puts the six levels on each side of the gap 1.16 eV further apart, on average, than r²SCAN does.", "Tauc's line is fitted to the cells' mean r²SCAN spectrum of independent electrons, raised by that much, where α is 30,000 to 200,000 cm⁻¹. α first reaches 10,000 cm⁻¹ at 5.95 eV and 100,000 cm⁻¹ at 6.60 eV.", "The cells' own indices are 1.954, 1.928, 1.867, 1.888, and those cells' mean density is 7.356 g/cm³."]}, "run_times": ["melt and quench on the learned potential PET-MAD-S 1.6 (with VASP's single points, to correct its pressure), 6 runs (99 to 102 atoms): 6,310 to 11,620 s each on 4 vCPUs (AMD EPYC).", "r²SCAN+rVV10 relaxation in VASP, 6 runs (99 to 102 atoms): 856 to 3,998 s each on 16 vCPUs (AMD EPYC, Intel Xeon).", "r²SCAN response to a field in VASP, 4 runs (99 to 102 atoms): 1,608 to 3,394 s each on 16 vCPUs (AMD EPYC, Intel Xeon).", "r²SCAN+rVV10 force constants in VASP, 4 runs (99 to 102 atoms): 548 to 1,101 s each on 16 vCPUs (AMD EPYC, Intel Xeon).", "r²SCAN+rVV10 elastic constants in VASP, 6 runs (99 to 102 atoms): 895 to 2,614 s each on 16 vCPUs (AMD EPYC, Intel Xeon).", "HSE06 levels in VASP, 4 runs (99 to 102 atoms): 191 to 416 s each on 16 vCPUs (AMD EPYC, Intel Xeon).", "r²SCAN optical spectrum in VASP, 4 runs (99 to 102 atoms): 502 to 800 s each on 16 vCPUs (AMD EPYC, Intel Xeon)."]}